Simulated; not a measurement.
{"material": "ZrO2 with Gd on 12.5% of the cation sites and Nb on 12.5% of the cation sites, stress-free", "series": ["Fluorite oxides with 4 Gd on cation sites and 4 Nb on cation sites, in a cell of 32 formula units, stress-free: the host changes", "ZrO2 with 4 X on cation sites and 4 Nb on cation sites, in a cell of 32 formula units, stress-free: the element X changes", "ZrO2 with n Gd on cation sites and n Nb on cation sites, in a cell of 32 formula units, stress-free: the number n changes"], "method": "Plane-wave PAW DFT in our DFT code, with static nuclei, in a neutral periodic cell of 32 formula units, Zr24Gd4Nb4O64. Structures were searched with the learned potential PET-MAD, which also proposed the steps, and relaxed on r²SCAN+rVV10's forces at the k-point (¼, ¼, ¼). Values in r²SCAN, PBEsol and LDA are each relaxed again in that functional, on its own lattice, and HSE06's are single points on the r²SCAN+rVV10 structures. Energies, gaps and charges are taken on four k-points that include Γ, after a search for lower electronic states, which also tries spin in the main method, and in the others if the gap is narrow. A gap is between the last filled and the first empty level there, a defect's included. The smooth cutoff is centred at 570 eV, or 510 eV in HSE06. The cell's edges are free and its angles held, but for the monoclinic phase's own. The polar phase's long axis is a, its polar and spacer layers alternate along b, and its polar axis is c. Space groups are those of the pure oxides. Each phase was tested for a plateau by relaxing its atoms further, towards 0.001 eV/Å, and then its cell if they moved, and any fall of over 0.5 meV per formula unit was kept. The cations are in one fixed quasi-random arrangement. The 4f shell of Gd is held in the core. Coordinations are Hoppe's effective ones, with their weighted bond lengths. The search for the tetragonal phase leans against forms in which Hf and Zr lose their eighth bond, and of two searches for a sevenfold phase, one that keeps it whole is preferred to one that half collapses. Two cells' levels are lined up by the mean electrostatic potential at their O atoms. There is no vibrational, surface or interface energy.", "known_errors": ["The checks against measurements give mean differences, for r²SCAN+rVV10 unless another method is named. Our marks were set beforehand. A value's is in brackets, and changes between compositions or stresses have to be within 50% of their size, with 80% going the right way.", "The polar phase's lattice constants, against measured ones of HfO2 with Ce, Y or Zr and of ZrO2: 0.6% off on 16 values (mark 1%). This met our marks.", "The HSE06 gap, against a film of Hf0.5Zr0.5O2: 6% too high on 1 value (mark 10%). This met our marks.", "The tetragonal phase's energy over the monoclinic's at 0 K, against the heats of that change in hot HfO2 and ZrO2: 28% too high on 2 values (mark 30%); the change is 98% off. This missed our marks.", "Whether the dopants with which one lab found a high remanent polarisation (Y, La, Sr, Ba, Nd, Sm and Er) favour polar over monoclinic HfO2, at 6.25%, more than those with a low one (Al, Ga, In, Mg, Co and Ni): 42 of 42 pairs go the right way. This met our marks. The order within either group wasn't tested.", "Which way HfO2's phases move with more Y, Sr, Ba, Mg or Ce, against experiment: 5 of 6 go the right way. This met our marks. The wrong one is Mg's.", "Other dopants weren't checked, nor the effects of vacancies or strain.", "VASP's r²SCAN+rVV10 differs by 6% on 23 energies (of 36 meV per formula unit on average).", "In undoped crystals, on 33 energies (of 47 meV per formula unit on average), the differences from the RPA are 6% for r²SCAN+rVV10, 33% for r²SCAN, 13% for PBEsol, 35% for LDA and 50% for HSE06.", "A doped cell's stress-free phases are searched twice, the second time harder. So a lower form may remain.", "Another quasi-random arrangement of the dopants changed 84 energies between phases by 24% on average, and 28 meV per formula unit at most."], "energy_over_the_polar_phase_meV_per_formula_unit": {"monoclinic (P2₁/c)": {"r²SCAN+rVV10": -9.9, "r²SCAN": -23.7, "PBEsol": -29.5, "LDA": -17.6, "HSE06": -32.4, "methods_agree_on_the_sign": "yes"}, "antipolar orthorhombic (Pbca)": {"r²SCAN+rVV10": -8.9, "r²SCAN": -3.2, "PBEsol": -6.7, "LDA": -9.9, "HSE06": 0.2, "methods_agree_on_the_sign": "too close to tell"}, "tetragonal (P4₂/nmc)": {"r²SCAN+rVV10": -31.5, "r²SCAN": -29.4, "PBEsol": -26.0, "LDA": -34.7, "HSE06": -30.5, "methods_agree_on_the_sign": "yes"}}, "lowest_of_these": {"r²SCAN+rVV10": "tetragonal", "r²SCAN": "tetragonal", "PBEsol": "monoclinic", "LDA": "tetragonal", "HSE06": "monoclinic or tetragonal (within 2 meV)"}, "r²SCAN+rVV10_over_the_polar_phase_in_two_other_quasi_random_arrangements_searched_once_meV_per_formula_unit": [{"monoclinic": -28.8, "antipolar": -9.7, "tetragonal": -7.2}, {"monoclinic": -21.7, "antipolar": -7.8, "tetragonal": -9.6}], "changes": {"from": "ZrO2, stress-free", "the monoclinic (P2₁/c) phase's energy over the polar phase's, in meV per formula unit": {"r²SCAN+rVV10": 24.3, "r²SCAN": 26.7, "PBEsol": 23.2, "LDA": 21.9, "HSE06": 30.3, "methods_agree_on_the_sign": "yes"}, "the antipolar orthorhombic (Pbca) phase's energy over the polar phase's, in meV per formula unit": {"r²SCAN+rVV10": 4.9, "r²SCAN": 6.8, "PBEsol": 4.5, "LDA": 3.3, "HSE06": 7.6, "methods_agree_on_the_sign": "yes"}, "the tetragonal (P4₂/nmc) phase's energy over the polar phase's, in meV per formula unit": {"r²SCAN+rVV10": -58.3, "r²SCAN": -59.8, "PBEsol": -52.0, "LDA": -44.8, "HSE06": -62.2, "methods_agree_on_the_sign": "yes"}, "the polar phase's gap, in eV": {"r²SCAN+rVV10": -0.89, "r²SCAN": -0.85, "PBEsol": -0.79, "LDA": -0.82, "HSE06": -0.92, "methods_agree_on_the_sign": "yes"}, "the polar phase's last filled and first empty levels, in eV": {"HSE06": [0.06, -0.86]}}, "phases": {"polar orthorhombic (Pca2₁)": {"search": "PET-MAD relaxed 51 starts, of which 50 kept this phase, and r²SCAN+rVV10 refined 2.", "r²SCAN+rVV10": {"a_b_c_A": [5.294, 5.088, 5.113], "volume_per_cation_site_A3": 34.43, "by_element": {"Gd": {"coordination": 6.7, "bond_A": 2.291, "bader_charge_e": 2.21}, "Zr": {"coordination": 6.6, "bond_A": 2.147, "bader_charge_e": 2.69}, "Nb": {"coordination": 6.1, "bond_A": 2.029, "bader_charge_e": 2.87}, "O": {"coordination": 3.2, "bond_A": 2.136, "bader_charge_e": -1.32}}, "mean_anion_shifts_from_fluorite_A": {"tetragonal_along_a": 0.361, "polar_along_c": 0.282, "antipolar_along_c": 0.271}, "rms_shift_from_the_pure_phase_A": 0.11}, "r²SCAN": {"a_b_c_A": [5.318, 5.101, 5.13]}, "PBEsol": {"a_b_c_A": [5.278, 5.077, 5.1]}, "LDA": {"a_b_c_A": [5.229, 5.041, 5.058]}, "gap_eV": {"r²SCAN+rVV10": 3.51, "r²SCAN": 3.55, "PBEsol": 3.08, "LDA": 3.08, "HSE06": 4.6}}, "monoclinic (P2₁/c)": {"search": "PET-MAD relaxed 51 starts, of which 51 kept this phase, and r²SCAN+rVV10 refined 2.", "r²SCAN+rVV10": {"a_b_c_A": [5.287, 5.139, 5.266], "angles_deg": [90.0, 90.0, 98.8], "volume_per_cation_site_A3": 35.35, "by_element": {"Gd": {"coordination": 6.7, "bond_A": 2.279, "bader_charge_e": 2.19}, "Zr": {"coordination": 6.7, "bond_A": 2.145, "bader_charge_e": 2.68}, "Nb": {"coordination": 6.3, "bond_A": 2.042, "bader_charge_e": 2.87}, "O": {"coordination": 3.3, "bond_A": 2.139, "bader_charge_e": -1.32}}}, "r²SCAN": {"a_b_c_A": [5.351, 5.172, 5.255], "angles_deg": [90.0, 90.0, 99.2]}, "PBEsol": {"a_b_c_A": [5.307, 5.145, 5.24], "angles_deg": [90.0, 90.0, 99.4]}, "LDA": {"a_b_c_A": [5.237, 5.097, 5.212], "angles_deg": [90.0, 90.0, 99.2]}, "gap_eV": {"r²SCAN+rVV10": 3.35, "r²SCAN": 3.33, "PBEsol": 2.89, "LDA": 2.92, "HSE06": 4.41}, "last_filled_and_first_empty_levels'_shifts_from_the_polar_phase_eV": {"HSE06": [-0.04, -0.23]}}, "antipolar orthorhombic (Pbca)": {"search": "PET-MAD relaxed 51 starts, of which 51 kept this phase, and r²SCAN+rVV10 refined 2.", "r²SCAN+rVV10": {"a_b_c_A": [5.274, 5.056, 5.111], "volume_per_cation_site_A3": 34.07, "by_element": {"Gd": {"coordination": 6.8, "bond_A": 2.29, "bader_charge_e": 2.2}, "Zr": {"coordination": 6.8, "bond_A": 2.151, "bader_charge_e": 2.69}, "Nb": {"coordination": 6.5, "bond_A": 2.047, "bader_charge_e": 2.87}, "O": {"coordination": 3.3, "bond_A": 2.142, "bader_charge_e": -1.32}}}, "r²SCAN": {"a_b_c_A": [5.284, 5.07, 5.128]}, "PBEsol": {"a_b_c_A": [5.262, 5.046, 5.099]}, "LDA": {"a_b_c_A": [5.223, 5.009, 5.056]}, "gap_eV": {"r²SCAN+rVV10": 3.34, "r²SCAN": 3.35, "PBEsol": 2.93, "LDA": 2.93, "HSE06": 4.42}, "last_filled_and_first_empty_levels'_shifts_from_the_polar_phase_eV": {"HSE06": [-0.03, -0.2]}}, "tetragonal (P4₂/nmc)": {"search": "PET-MAD relaxed 51 starts, of which 51 kept this phase, and r²SCAN+rVV10 refined 2.", "r²SCAN+rVV10": {"a_b_c_A": [5.137, 5.21, 5.122], "volume_per_cation_site_A3": 34.27, "by_element": {"Gd": {"coordination": 7.8, "bond_A": 2.344, "bader_charge_e": 2.23}, "Zr": {"coordination": 6.7, "bond_A": 2.155, "bader_charge_e": 2.7}, "Nb": {"coordination": 4.3, "bond_A": 1.913, "bader_charge_e": 2.83}, "O": {"coordination": 3.0, "bond_A": 2.131, "bader_charge_e": -1.33}}, "rms_shift_from_the_pure_phase_A": 0.19, "share_of_Hf_and_Zr_with_eight_bonds_of_those_that_vacancies_allow": 1}, "r²SCAN": {"a_b_c_A": [5.148, 5.235, 5.133]}, "PBEsol": {"a_b_c_A": [5.125, 5.188, 5.109]}, "LDA": {"a_b_c_A": [5.085, 5.127, 5.068]}, "gap_eV": {"r²SCAN+rVV10": 3.74, "r²SCAN": 3.76, "PBEsol": 3.31, "LDA": 3.27, "HSE06": 4.84}, "last_filled_and_first_empty_levels'_shifts_from_the_polar_phase_eV": {"HSE06": [-0.11, 0.13]}}, "non-polar orthorhombic (Pbcn)": {"search": "PET-MAD relaxed 51 starts, of which 41 kept this phase, and r²SCAN+rVV10 refined 6.", "not_found": "In r²SCAN+rVV10 it relaxed to a structure nearer to the tetragonal phase. It ended 0.19 Å rms from the pure tetragonal phase, with 0 atoms over 0.7 Å from its sites, and 11% of the way to the polar phase. That end lies at -31.5 meV per formula unit from the polar phase."}}, "r²SCAN+rVV10_structure_of_the_polar_phase": {"cell_A": [[10.588, 0.0, 0.0], [0.0, 10.176, 0.0], [0.0, 0.0, 10.226]], "fractional_positions": {"Gd": "0.0097 0.0057 0.0042; 0.4895 0.2430 0.2529; 0.5144 0.5046 0.5026; 0.7599 0.7463 0.9952", "Zr": "0.0174 0.0061 0.5014; 0.9892 0.2437 0.2544; 0.9894 0.2418 0.7525; 0.0131 0.5069 0.0013; 0.0161 0.5058 0.4998; 0.9844 0.7410 0.2527; 0.9839 0.7407 0.7461; 0.2370 0.0086 0.2479; 0.2351 0.0086 0.7506; 0.2635 0.2385 0.9973; 0.2669 0.2367 0.5006; 0.2331 0.5083 0.7562; 0.2657 0.7436 0.0021; 0.2636 0.7428 0.5021; 0.5171 0.0151 0.9977; 0.5148 0.0054 0.4969; 0.4824 0.2406 0.7481; 0.5133 0.5080 0.9989; 0.4874 0.7422 0.2502; 0.7374 0.0097 0.2496; 0.7376 0.0106 0.7494; 0.7634 0.2461 0.9989; 0.7665 0.2371 0.4965; 0.7663 0.7395 0.4974", "Nb": "0.2326 0.5099 0.2500; 0.4806 0.7452 0.7525; 0.7338 0.5115 0.2447; 0.7352 0.5066 0.7492", "O": "0.1372 0.1539 0.1328; 0.1173 0.1407 0.3773; 0.1346 0.1411 0.6262; 0.1237 0.1503 0.8717; 0.0672 0.4170 0.1885; 0.1872 0.4083 0.4191; 0.0679 0.4071 0.6771; 0.1811 0.4098 0.9321; 0.1416 0.6378 0.1300; 0.1137 0.6400 0.3765; 0.1382 0.6387 0.6256; 0.1118 0.6412 0.8778; 0.0795 0.9005 0.1904; 0.1853 0.9071 0.4340; 0.0710 0.9065 0.6766; 0.1948 0.9071 0.9258; 0.3768 0.1050 0.1200; 0.3650 0.0908 0.3798; 0.3844 0.1010 0.6272; 0.3694 0.1069 0.8731; 0.3091 0.3611 0.1799; 0.4327 0.3182 0.4514; 0.3167 0.3433 0.6837; 0.4313 0.3414 0.9342; 0.3857 0.6057 0.1286; 0.3532 0.6046 0.3707; 0.3889 0.6189 0.6390; 0.3613 0.6096 0.8793; 0.3253 0.8426 0.1752; 0.4358 0.8321 0.4315; 0.3203 0.8398 0.6841; 0.4402 0.8374 0.9192; 0.6394 0.1375 0.1198; 0.6256 0.1340 0.3806; 0.6341 0.1382 0.6261; 0.6131 0.1575 0.8756; 0.5802 0.4172 0.1703; 0.6907 0.4000 0.4068; 0.5768 0.4075 0.6978; 0.6894 0.4197 0.9260; 0.6340 0.6380 0.1326; 0.6246 0.6450 0.3708; 0.6471 0.6395 0.6345; 0.6019 0.6407 0.8662; 0.5733 0.9037 0.1715; 0.6817 0.9039 0.4278; 0.5634 0.8926 0.6778; 0.6784 0.9279 0.9189; 0.8789 0.1252 0.1337; 0.8700 0.1033 0.3783; 0.8878 0.1141 0.6257; 0.8584 0.1178 0.8704; 0.8192 0.3593 0.1804; 0.9367 0.3362 0.4353; 0.8150 0.3537 0.6804; 0.9373 0.3380 0.9348; 0.8849 0.6048 0.1286; 0.8625 0.5990 0.3711; 0.8848 0.6042 0.6207; 0.8635 0.5890 0.8633; 0.8322 0.8535 0.1817; 0.9357 0.8341 0.4329; 0.8176 0.8457 0.6727; 0.9357 0.8312 0.9112"}}, "run_times": ["one phase's search with PET-MAD, and its r²SCAN+rVV10 relaxations in our DFT code, 20 runs (96 atoms): 151 to 1,240 s each on 8 vCPUs (AMD EPYC).", "tighter r²SCAN+rVV10 relaxations of the phases in our DFT code, 12 runs (96 atoms): 49 to 390 s each on 8 vCPUs (AMD EPYC, Intel Xeon).", "r²SCAN+rVV10 single points in our DFT code, with a search for lower electronic states and Bader charges (96 atoms): 552 s on 16 vCPUs (AMD EPYC).", "the phases, bands and saddle relaxed again in r²SCAN, in our DFT code, with steps from PET-MAD (96 atoms): 1,329 s on 8 vCPUs (AMD EPYC).", "tighter r²SCAN relaxations of the phases in our DFT code (96 atoms): 204 s on 8 vCPUs (AMD EPYC).", "r²SCAN single points in our DFT code, with a search for lower electronic states (96 atoms): 674 s on 16 vCPUs (AMD EPYC).", "the phases, bands and saddle relaxed again in PBEsol, in our DFT code, with steps from PET-MAD (96 atoms): 1,396 s on 8 vCPUs (AMD EPYC).", "tighter PBEsol relaxations of the phases in our DFT code (96 atoms): 196 s on 8 vCPUs (Intel Xeon).", "PBEsol single points in our DFT code, with a search for lower electronic states (96 atoms): 176 s on 16 vCPUs (AMD EPYC).", "the phases, bands and saddle relaxed again in LDA, in our DFT code, with steps from PET-MAD (96 atoms): 1,629 s on 8 vCPUs (AMD EPYC).", "tighter LDA relaxations of the phases in our DFT code (96 atoms): 133 s on 8 vCPUs (AMD EPYC).", "LDA single points in our DFT code, with a search for lower electronic states (96 atoms): 252 s on 16 vCPUs (AMD EPYC).", "HSE06 single points in our DFT code, with a search for lower electronic states (96 atoms): 57 s on one H200.", "r²SCAN+rVV10 single points in our DFT code, with a search for lower electronic states, 2 runs (96 atoms): 82 to 133 s each on 16 vCPUs (AMD EPYC)."]}